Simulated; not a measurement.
{"formula": "Fe7Ir", "space_group": "I4/mmm", "property": "relaxed structure and formation energy", "method": {"name": "r²SCAN", "program": "dft", "known_error": "On magnetic metals in our tests, it missed measured formation enthalpies by 0.08 eV per atom and volumes by 2% on average. Its competing phases and elements may have used one too. Put on one zero, their energies agreed within 0.13 meV per atom in nine of ten, but about one magnetic run in fifty ended in another state."}, "notes": ["A learned potential took the relaxation's first steps, and DFT finished it. No distortion of lower symmetry was looked for, except any that an order of spins or orbitals brings, so the crystal may be unstable against one.", "The values with spin–orbit coupling rest on a further run, with no atom moved and the spins started along c. All the others leave it out.", "The hull is built from a list of measured and predicted phases of these elements, in the same method. Most of those were relaxed by a learned potential and then loosely by DFT, which in a few left the potential's cell as it was.", "In our tests the cohesive energies of 22 transition metals missed by 0.4 eV per atom on average, and a compound carries its elements' errors in proportion.", "The states at the Fermi level are averaged over about 0.1 eV.", "A label such as Fe1 counts that element's sites, in the structure's order.", "The formation energy is relative to ferromagnetic bcc Fe and fcc Ir.", "r²SCAN puts the magnetic metals Cr, Fe and Co too low in energy beside many of their compounds, so one that has been made can seem unstable, most of all where that element is among its competing phases. In our tests, the formation energies of CoSb, Co₂P, Zr₂Co, HfCo₂, FeGe, FeSi and Cr₃Si lay about 0.1 to 0.2 eV per atom above measured ones, but those of Pt's alloys with Cr or Fe (CrPt₃, FePt, FePt₃ and Fe₃Pt) lay about as far below.", "The magnetic orders were compared without spin–orbit coupling, which is strong on Ir, and can change which is lowest.", "r²SCAN can give a metal moments that are too large, or that the real one lacks, and can choose the wrong order."], "values": {"formation_energy_eV_per_atom": -0.094, "energy_above_hull_meV_per_atom": 0, "cohesive_energy_eV_per_atom": 5.07, "band_gap_eV": 0.0, "states_at_fermi_level_per_eV_per_atom": 0.59, "unenhanced_sommerfeld_coefficient_mJ_per_K2_per_mol_of_atoms": 1.38, "density_g_per_cm3": 9.9, "volume_Å3_per_atom": 12.22, "magnetic_order": "ferromagnetic", "kind_of_order_is_decided_in_this_method": true, "net_moment_μB_per_formula_unit": 20.03, "formation_energy_with_spin_orbit_eV_per_atom": -0.094, "band_gap_with_spin_orbit_eV": 0.0, "states_at_fermi_level_with_spin_orbit_per_eV_per_atom": 0.59, "dimensions_of_bonding": 3, "is_polar": false, "nearest_neighbours_Å": {"Fe–Fe": 2.48, "Fe–Ir": 2.53}, "neighbours": {"Fe1": "10 Fe (8 at 2.53 and 2 at 2.86 Å) and 4 Ir at 2.91 Å", "Fe2": "13 Fe (8 at 2.48 to 2.51 and 5 at 2.86 to 2.91 Å) and 1 Ir at 2.91 Å", "Fe3": "12 Fe at 2.48 to 2.96 Å and 2 Ir at 2.53 Å", "Ir": "14 Fe (8 at 2.53 and 6 at 2.91 Å)"}, "lowest_mixture_of_other_formulas": [{"formula": "Fe15Ir", "space_group": "Pm-3m", "share_of_atoms": 0.5, "formation_energy_eV_per_atom": -0.048, "structure_is_by_analogy": true}, {"formula": "Fe13Ir3", "space_group": "P4/mmm", "share_of_atoms": 0.5, "formation_energy_eV_per_atom": -0.133, "structure_is_by_analogy": true}], "energy_above_that_mixture_meV_per_atom": -3}, "structure": {"cell": {"a": 4.115, "c": 11.546}, "sites": [["Fe", "2a", 0, 0, 0], ["Fe", "4e", 0, 0, 0.2481], ["Fe", "8g", 0, 0.5, 0.1281], ["Ir", "2b", 0, 0, 0.5]], "relaxed_in": "r²SCAN", "before_relaxation": {"source": "a calculated one from the Alexandria database", "space_group": "I4/mmm", "cell": {"a": 4.087, "c": 11.639}, "sites": [["Fe", "2a", 0, 0, 0], ["Fe", "4e", 0, 0, 0.2497], ["Fe", "8g", 0, 0.5, 0.1287], ["Ir", "2b", 0, 0, 0.5]]}}, "notes_on_the_results": {"notes": ["Another structure of this formula, one built by analogy with a form of Fe₇Co, in space group Im-3m, lies 2 meV per atom below the crystal, which counts as a tie, and has nearly the same volume."]}, "run_times": {"relaxation_and_ground_state": ["The learned potential PET-OMat, first guess at the structure, which DFT may not use (8 atoms): 8 s on 4 vCPUs (Intel Xeon).", "r²SCAN single point, 14 runs: from 9 s (8 atoms, 512 k-points, light settings) to 46 s (16 atoms, 256 k-points, spin-polarised, light settings) on 4 vCPUs (AMD EPYC), summing to 5.8 min.", "r²SCAN single point, 10 runs (spin-polarised): from 10 s (16 atoms, 256 k-points, light settings) to 27 s (32 atoms, 128 k-points, light settings) on 16 vCPUs (AMD EPYC), summing to 2.6 min.", "r²SCAN relaxation, 4 runs (spin-polarised): from 14 s (8 atoms, 400 k-points, 6 steps) to 35 s (16 atoms, 200 k-points, 10 steps) on 16 vCPUs (AMD EPYC), summing to 94 s.", "r²SCAN single point, 3 runs (8 atoms, 512 k-points, spin-polarised, light settings): 46 to 54 s each on 4 vCPUs (AMD EPYC), summing to 2.5 min.", "r²SCAN single point with band energies (8 atoms, 864 k-points, bands at 187 k-points, spin-polarised): 19 s on 16 vCPUs (AMD EPYC).", "r²SCAN single point with density of states (8 atoms, 243 k-points, 1,944-point k-mesh for the density of states, spin-polarised): 11 s on 16 vCPUs (AMD EPYC).", "r²SCAN+SOC single point with density of states (8 atoms, 243 k-points, 1,944-point k-mesh for the density of states): 75 s on 16 vCPUs (AMD EPYC).", "Together these used 2.1 vCPU-hours."]}}